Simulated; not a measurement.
{"formula": "KNaTiF6", "space_group": "P312", "property": "effective masses", "method": {"name": "r²SCAN without spin–orbit coupling or phonons, as the bare bands' conductivity masses, averaged over each edge's carriers at 300 K", "program": "Our DFT code and BoltzTraP2 26.3.1"}, "notes": ["A carrier's mass is the harmonic mean over directions.", "The distance to the next band is the least at one k-point, among the states within 0.1 eV of the edge.", "A density-of-states mass gives the effective density of states at 300 K, and can lie under the conductivity mass where a band isn't parabolic.", "Values are capped at 50 mₑ. A heavier mass is only rough, and the interpolation's noise can make it far too light.", "The remaining notes are on the crystal's structure and ground state.", "The gap of a halide in r²SCAN is typically 25 to 35% too narrow, by our tests."], "caution": "Some of these results are doubtful; see the notes after them.", "structure": {"cell": {"a": 5.631, "c": 5.375}, "sites": [["K", "1a", 0, 0, 0], ["Na", "1d", "1/3", "2/3", 0.5], ["Ti", "1f", "2/3", "1/3", 0.5], ["F", "6l", 0.3998, 0.0522, 0.6981]], "relaxed_in": "r²SCAN", "starting_structure": "a calculated one from the Alexandria database"}, "values": {"electron_mass_mₑ": "over 50", "electron_masses_by_direction_mₑ": {"in the ab plane": "over 50", "along c": "over 50"}, "electron_density_of_states_mass_mₑ": 41, "effective_density_of_conduction_states_at_300_K_per_cm3": 6.6e+21, "conduction_bottom_at": "Γ", "distance_to_the_next_conduction_band_eV": 0.0, "hole_mass_mₑ": "over 50", "hole_masses_by_direction_mₑ": {"in the ab plane": "over 50", "along c": "over 50"}, "hole_density_of_states_mass_mₑ": 41, "effective_density_of_valence_states_at_300_K_per_cm3": 6.6e+21, "valence_top_at": "M", "distance_to_the_next_valence_band_eV": 0.0}, "ground_state": {"method": "r²SCAN", "program": "our DFT code", "energy_above_hull_meV_per_atom": 17, "magnetic_order": "none"}, "repeats": [{"of": "a calculation of effective masses", "report": ["Carrier masses, on the structure that our DFT code relaxed, by BoltzTraP2 on VASP's bands in r²SCAN without spin–orbit coupling, whose gap is 5.63 eV. They are averaged over the carriers in all of a band edge's valleys at 300 K, with one relaxation time.", "Electrons, whose edge lies at Γ: 140 mₑ in the ab plane and 110 along c, with a harmonic mean of 130. Their density-of-states mass, with all bands and valleys, is 40.8 mₑ. At the edge's own wavevector, the next band lies 0.08 eV higher. Among the states within 0.1 eV of the edge, that vertical distance falls to zero.", "Holes, whose edge lies at M: 75 mₑ in the ab plane and 59 along c, with a harmonic mean of 69. Their density-of-states mass, with all bands and valleys, is 41.1 mₑ. At the edge's own wavevector, the next band lies 0.08 eV lower. Among the states within 0.1 eV of the edge, that vertical distance falls to zero.", "A mass over 50 mₑ is only rough, and the interpolation's noise can make it far too light.", "The interpolation failed this tool's checks on a uniform k-mesh of 512 points, so these masses are from one of 72,283, with any finer points near the band edges.", "Each run chooses its own uniform k-mesh, which here has 72,283 points, so part of any difference from another run may be the mesh's.", "A check of the slopes at some points suggests that the interpolation makes the electrons about 12% too heavy.", "A check of the slopes at some points suggests that the interpolation makes the holes about 8% too heavy."], "run_times": {"this_calculation": ["BoltzTraP2, band interpolation and Boltzmann transport, 4 runs (9 atoms, 10 bands): from 7 s (154 irreducible k-points) to 53 s (1,355 irreducible k-points) on 4 vCPUs (AMD EPYC), summing to 77 s.", "BoltzTraP2, band interpolation and Boltzmann transport, 2 runs (9 atoms, 10 bands): 3.2 min (4,350 irreducible k-points) and 18 min (7,768 irreducible k-points) on 32 vCPUs."]}}], "notes_on_the_results": {"notes": ["Electrons, whose edge lies at Γ: 140 mₑ in the ab plane and 120 along c, with a harmonic mean of 130. Their density-of-states mass, with all bands and valleys, is 41.0 mₑ. At the edge's own wavevector, the next band lies 0.08 eV higher. Among the states within 0.1 eV of the edge, that vertical distance falls to zero.", "Holes, whose edge lies at M: 78 mₑ in the ab plane and 58 along c, with a harmonic mean of 70. Their density-of-states mass, with all bands and valleys, is 41.1 mₑ. At the edge's own wavevector, the next band lies 0.08 eV lower. Among the states within 0.1 eV of the edge, that vertical distance falls to zero."], "on_the_method": {"known_error": "We have no test on bands as narrow as its electrons' and holes', whose masses depend strongly on the functional, and whose real carriers often hop as small polarons."}}, "run_times": {"this_property": ["Our DFT code, r²SCAN single point with band energies, 2 runs (9 atoms, 80 k-points): 14 s (bands at 40 k-points) and 18 s (bands at 65 k-points) on 4 vCPUs (Intel Xeon).", "Our DFT code, r²SCAN single point with band energies, 2 runs (9 atoms, 80 k-points, bands at 320 k-points): 15 to 22 s each on 16 vCPUs (Intel Xeon).", "BoltzTraP2, band interpolation and Boltzmann transport (9 atoms, 10 bands, 65 irreducible k-points): 9 s on 4 vCPUs (AMD EPYC).", "Together these used 13 vCPU-minutes."]}}